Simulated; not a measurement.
{"formula": "NaGaCl4", "space_group": "P2_12_12_1", "property": "barrier to an ion's migration", "of": {"ion": "Na", "charge": 1, "mechanism": "interstitial", "path": "the easiest"}, "method": {"name": "r²SCAN+rVV10 in a supercell, on paths from nudged elastic bands in the learned potential PET-MAD", "program": "The DFT code, with UPET 0.3.1 and ASE 3.30 for the paths", "known_error": "For insulators' own interstitials we have compared only four barriers with measurements, and plain r²SCAN was 0.2 to 0.4 eV too low for F in three fluorites, and 0.06 for Ag in AgBr."}, "notes": ["The barrier is the least energy, above the lowest form of one isolated interstitial, at which the hops that were found join into an endless path. The energy to make the interstitial, its binding to other defects, and zero-point motion are left out.", "The supercell has 48 atoms and repeats every 11.5 Å, with the crystal's lattice held. The interstitial is made by adding Na⁺, against a uniform background charge, so no polaron goes with it.", "The potential's own figures, the hops' lengths, the neighbours at the saddle and the size corrections come from structures that the learned potential PET-MAD relaxed and DFT didn't. The potential was trained on r²SCAN, and has no notion of charge.", "Each energy has its own size correction, for the strain between the defect and its periodic copies, which the potential finds in a cell of 288 atoms.", "The search follows a limited number of forms and hops, and can miss a lower path.", "Fixed settings of the search for hops, unless a run says otherwise: BFGS relaxes the defect's forms to 0.015 eV/Å or for 150 steps, whichever comes first. Each hop is first relaxed halfway along, in up to 5 of the roomiest ways past the atoms in between. Only hops that may bear on a barrier, and a few more, get a band, by one of those ways. Another way gets one only if its middle lies below that band's top, so a lower way can be missed. A band starts with 5 to 9 images between its ends, and has springs of 1 eV/Å² and the improved tangent. FIRE moves it to 0.3 eV/Å or for 25 steps, and then, with its top image climbing and looser limits for the others, to 0.04 eV/Å or for 80 steps. A band that passes a resting place is split there. A top image that hasn't settled is then moved on its own, by BFGS. A hop is given up if its ends relax to other places, if over 0.12 eV/Å is left on its top image, or if an atom jumps over 2.2 Å between images. In a larger cell BFGS relaxes each form and saddle to 0.01 eV/Å or for 110 steps, with a saddle kept from moving along its unstable mode, or along its band if none is found. It counts as lost there if its fastest atom's distance to one of its 4 nearest neighbours changes by over 0.3 Å. Any band still running 120 minutes into the search is stopped, and so is any relaxation at 180 minutes.", "Fixed settings of the denser bands in PET-MAD: up to 12 hops that still have no saddle, and may decide the easiest path or the barrier that was asked for, get such bands from two starts, and keep the lower. Those have 7 to 35 images between their ends, whatever number the run has set, and springs of 5 eV/Å². FIRE moves them whole for up to 250 steps, and only then do their top images climb, by BFGS. They are given up 220 minutes into the search, and in this potential the search's other two limits on time are 180 minutes longer than usual.", "Fixed settings of DFT's correction of a hop: it takes up to 10 quasi-Newton steps, which start from the potential's force constants and move no atom over 0.2 Å. They end once the next is predicted to change the energy by under 0.02 eV, or 0.06 after the last that is allowed, and that change is added. A saddle whose first forces reach 0.15 eV/Å (rms) is also tested by a step off it, if any step is left.", "The remaining notes are on the crystal's structure and ground state.", "The gap of a halide in r²SCAN+rVV10 is typically 25 to 35% too narrow, by our tests."], "caution": "Some of these results are doubtful; see the notes after them.", "values": {"barrier_eV": 0.16, "path_crosses_the_crystal": "along c", "hops_calculated_in_DFT": [{"between": "form B and form A", "atoms_move_by_Å": [2.0, 0.78], "saddle_above_the_lowest_form_eV": 0.05}, {"between": "form B and form A", "atoms_move_by_Å": [3.22, 0.81], "saddle_above_the_lowest_form_eV": 0.16}], "energy_above_the_lowest_form_eV": {"form B": 0.0, "form A": 0.02}, "neighbours_of_the_ion_that_moves_farthest": {"at_the_limiting_saddle": "4 Cl at 2.52 to 2.93 Å, 2 more Cl at 3.02 to 3.58 Å and 3 Ga at 3.65 to 4.19 Å", "nearest_other_atom_there": "Cl at 3.90 Å", "nearest_Cl_there_had_they_not_moved": "1.91 to 3.13 Å"}, "size_correction_in_the_barrier_eV": 0.0, "by_the_learned_potential_alone": {"barrier_eV": 0.16, "energies_along_the_limiting_hop_without_size_correction_eV": [0.03, 0.1, 0.18, 0.18, 0.11, 0.04, 0.0], "limiting_hop_bows_by_Å": 0.2}}, "structure": {"cell": {"a": 6.125, "b": 9.675, "c": 10.06}, "sites": [["Na", "4a", 0.0594, 0.0373, 0.3684], ["Ga", "4a", 0.0339, 0.7369, 0.7128], ["Cl", "4a", 0.1371, 0.5586, 0.5966], ["Cl", "4a", 0.1722, 0.7293, 0.913], ["Cl", "4a", 0.1751, 0.9246, 0.6245], ["Cl", "4a", 0.1769, 0.7568, 0.2844]], "relaxed_in": "r²SCAN+rVV10", "starting_structure": "a calculated one from the Materials Project"}, "ground_state": {"method": "r²SCAN+rVV10", "program": "dft", "energy_above_hull_meV_per_atom": 0, "magnetic_order": "none"}, "notes_on_the_results": {"notes": ["As the potential relaxes it, without DFT, the interstitial can rest in several forms. Form A is at (0.05, 0.45, 0.38), with 5 Cl at 2.67 to 3.05 Å, 2 more Cl at 3.13 to 3.26 Å, 2 Ga at 3.69 to 4.26 Å and 1 Na at 3.37 Å. Form B, which is 0.03 eV lower, is a pair of Na atoms 5.05 Å apart, in place of one on a site of Na. Form C, which is 0.41 eV higher, is at (0.07, 0.24, 0.03), with 6 Cl at 2.59 to 2.89 Å and 2 Ga at 2.86 to 3.26 Å.", "For the lowest interstitial, the limiting saddle, the other form and the other saddle, DFT's energy is that of a structure which the potential relaxed and DFT didn't, since DFT's forces on it were already small.", "On the potential's interstitial and saddle, r²SCAN+rVV10 found forces of 0.06 eV/Å (rms), for which the change from relaxing, under 0.02 eV, was only estimated.", "Of 11 candidate hops, the potential has a finished band for 8. The search dropped 2 of the 11 beforehand, for lying over about 5 eV halfway or for sliding to another resting place. With no correction for the cell's size, it has the limiting hop's top at 0.18 eV. The lowest hops that this calculation left to the potential are one from form A to form C, in which 2 atoms move, but not in step, by 3.17 and 2.76 Å, with its top at 0.52 eV; one from form B to form C, in which 2 atoms move, but not in step, by 3.14 and 2.00 Å, at 0.53 eV; one from form A to form C, of 3.00 Å, at 0.53 eV. Those with no finished band include one from form A to form C, of 4.16 Å, whose roughly relaxed middle lies at 1.12 eV.", "Joining hops into one network in all three directions takes 0.55 eV, by a calculation that rests partly on structures which only the potential relaxed. As the potential relaxes it, the path of the 0.55 eV hop bows 2.6 Å, so there may be other ways between its ends, which weren't followed.", "To the potential this lattice is squeezed, with a mean pressure of 0.6 GPa, which can shift its own values.", "In the supercell the potential has 0.18 eV for the saddle that limits its own easiest path, and on the same structures, with no atom moved, a second potential, PET-OMat, has 0.17 eV."]}, "run_times": {"this_property": ["The learned potential PET-MAD, relaxations and nudged elastic bands for an interstitial's hops, then single points of the smaller cell in PET-OMat (49 atoms, at least 8 paths, minima and saddles relaxed again with 289 atoms): 6.8 min on 16 vCPUs (Intel Xeon).", "The learned potential PET-MAD, finite-difference Hessian to precondition DFT's steps, 4 runs (49 atoms): 21 to 32 s each on 4 vCPUs, summing to 1.7 min.", "r²SCAN+rVV10 single point, 4 runs (49 atoms, 1 k-point, charged cell): 24 s each on 4 vCPUs (Intel Xeon), summing to 96 s.", "Together these used 2.0 vCPU-hours."]}}